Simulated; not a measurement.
{"formula": "La(SO4)Cl", "space_group": "P2_1/c", "property": "infrared spectrum", "method": {"name": "r²SCAN, from the harmonic vibrations at Γ and the Born charges", "program": "dft", "known_error": "In our tests of r²SCAN on 200 measured infrared and Raman lines of 41 crystals, half of the frequencies were within 1.6% and nine in ten within 7%, soft ones worst, but no intensity was compared with a measurement."}, "notes": ["By symmetry, the optical modes are 21Ag + 21Bg, seen in Raman spectra alone; and 20Au + 19Bu, seen in infrared spectra alone.", "Only a few kinds of bond are examined in naming a mode's motion, so it may also stretch others.", "The lines are at their harmonic, transverse frequencies. Stability away from Γ wasn't calculated. Intensities are areas, averaged over directions and for a mole of the formula as it's written. A relative one has the largest as 100, and is null where symmetry forbids the line. Brackets give the direction of the field that is absorbed. Only the main shares of the kinetic energy are given.", "The remaining notes are on the crystal's structure and ground state.", "The gap in r²SCAN is typically 20 to 30% too narrow, by our tests."], "caution": "Some of these results are doubtful; see the notes after them.", "structure": {"cell": {"a": 6.779, "b": 8.196, "c": 8.654, "beta": 114.05}, "sites": [["La", "4e", 0.1185, 0.1939, 0.2284], ["S", "4e", 0.2763, 0.5823, 0.0647], ["Cl", "4e", 0.231, 0.0348, 0.9709], ["O", "4e", 0.1312, 0.6826, 0.1156], ["O", "4e", 0.1763, 0.5854, 0.8739], ["O", "4e", 0.2841, 0.089, 0.6175], ["O", "4e", 0.4921, 0.6529, 0.1274]], "relaxed_in": "r²SCAN", "starting_structure": "a calculated one from the Materials Project"}, "values": {"infrared_active_lines": 39, "strongest_line_cm-1": 1141, "its_intensity_km_per_mol": 1025, "total_intensity_km_per_mol": 5036, "highest_polar_longitudinal_frequency_cm-1": 1273, "lines": [{"frequency_cm-1": 49, "symmetry": "Au (∥ b)", "relative_intensity": 2, "raman_active": false, "kinetic_energy": "La 67%, O 23%"}, {"frequency_cm-1": 56, "symmetry": "Ag", "relative_intensity": null, "raman_active": true, "kinetic_energy": "La 66%, O 31%"}, {"frequency_cm-1": 78, "symmetry": "Ag", "relative_intensity": null, "raman_active": true, "kinetic_energy": "La 80%"}, {"frequency_cm-1": 80, "symmetry": "Bu (⊥ b)", "relative_intensity": 11, "raman_active": false, "kinetic_energy": "O 63%, La 24%"}, {"frequency_cm-1": 82, "symmetry": "Bg", "relative_intensity": null, "raman_active": true, "kinetic_energy": "La 57%, O 34%"}, {"frequency_cm-1": 87, "symmetry": "Ag", "relative_intensity": null, "raman_active": true, "kinetic_energy": "La 79%"}, {"frequency_cm-1": 97, "symmetry": "Bg", "relative_intensity": null, "raman_active": true, "kinetic_energy": "O 73%"}, {"frequency_cm-1": 105, "symmetry": "Au (∥ b)", "relative_intensity": 0, "raman_active": false, "kinetic_energy": "Cl 42%, La 40%, O 17%"}, {"frequency_cm-1": 111, "symmetry": "Bu (⊥ b)", "relative_intensity": 0, "raman_active": false, "kinetic_energy": "La 58%, O 34%"}, {"frequency_cm-1": 115, "symmetry": "Au (∥ b)", "relative_intensity": 0, "raman_active": false, "kinetic_energy": "O 64%, La 22%"}, {"frequency_cm-1": 120, "symmetry": "Bg", "relative_intensity": null, "raman_active": true, "kinetic_energy": "La 59%, Cl 25%"}, {"frequency_cm-1": 121, "symmetry": "Ag", "relative_intensity": null, "raman_active": true, "kinetic_energy": "O 67%"}, {"frequency_cm-1": 121, "symmetry": "Au (∥ b)", "relative_intensity": 0, "raman_active": false, "kinetic_energy": "O 53%, S 22%, Cl 20%", "motion": "shifts SO₄ groups"}, {"frequency_cm-1": 121, "symmetry": "Bu (⊥ b)", "relative_intensity": 0, "raman_active": false, "kinetic_energy": "O 46%, La 21%, Cl 16%"}, {"frequency_cm-1": 124, "symmetry": "Bg", "relative_intensity": null, "raman_active": true, "kinetic_energy": "O 68%, La 25%", "motion": "turns SO₄ groups"}, {"frequency_cm-1": 127, "symmetry": "Ag", "relative_intensity": null, "raman_active": true, "kinetic_energy": "O 62%, La 26%"}, {"frequency_cm-1": 137, "symmetry": "Au (∥ b)", "relative_intensity": 8, "raman_active": false, "kinetic_energy": "La 40%, O 34%, Cl 19%"}, {"frequency_cm-1": 138, "symmetry": "Ag", "relative_intensity": null, "raman_active": true, "kinetic_energy": "O 68%, S 23%", "motion": "shifts SO₄ groups"}, {"frequency_cm-1": 140, "symmetry": "Bu (⊥ b)", "relative_intensity": 12, "raman_active": false, "kinetic_energy": "O 44%, La 26%, Cl 23%"}, {"frequency_cm-1": 144, "symmetry": "Bg", "relative_intensity": null, "raman_active": true, "kinetic_energy": "O 33%, La 32%, Cl 26%"}, {"frequency_cm-1": 151, "symmetry": "Bg", "relative_intensity": null, "raman_active": true, "kinetic_energy": "O 57%, Cl 29%"}, {"frequency_cm-1": 156, "symmetry": "Bu (⊥ b)", "relative_intensity": 5, "raman_active": false, "kinetic_energy": "Cl 72%"}, {"frequency_cm-1": 162, "symmetry": "Au (∥ b)", "relative_intensity": 2, "raman_active": false, "kinetic_energy": "O 62%, Cl 25%"}, {"frequency_cm-1": 164, "symmetry": "Ag", "relative_intensity": null, "raman_active": true, "kinetic_energy": "O 67%, Cl 21%", "motion": "turns SO₄ groups"}, {"frequency_cm-1": 167, "symmetry": "Au (∥ b)", "relative_intensity": 3, "raman_active": false, "kinetic_energy": "O 34%, La 27%, Cl 27%"}, {"frequency_cm-1": 172, "symmetry": "Ag", "relative_intensity": null, "raman_active": true, "kinetic_energy": "Cl 87%"}, {"frequency_cm-1": 185, "symmetry": "Au (∥ b)", "relative_intensity": 0, "raman_active": false, "kinetic_energy": "Cl 62%, O 17%, La 17%"}, {"frequency_cm-1": 187, "symmetry": "Bu (⊥ b)", "relative_intensity": 3, "raman_active": false, "kinetic_energy": "Cl 52%, O 44%"}, {"frequency_cm-1": 187, "symmetry": "Ag", "relative_intensity": null, "raman_active": true, "kinetic_energy": "Cl 62%, O 32%"}, {"frequency_cm-1": 187, "symmetry": "Bg", "relative_intensity": null, "raman_active": true, "kinetic_energy": "Cl 42%, La 32%, O 18%"}, {"frequency_cm-1": 189, "symmetry": "Bg", "relative_intensity": null, "raman_active": true, "kinetic_energy": "O 49%, La 26%, Cl 18%"}, {"frequency_cm-1": 193, "symmetry": "Bu (⊥ b)", "relative_intensity": 10, "raman_active": false, "kinetic_energy": "Cl 59%, La 25%"}, {"frequency_cm-1": 197, "symmetry": "Bu (⊥ b)", "relative_intensity": 12, "raman_active": false, "kinetic_energy": "O 69%"}, {"frequency_cm-1": 200, "symmetry": "Au (∥ b)", "relative_intensity": 14, "raman_active": false, "kinetic_energy": "O 62%, Cl 21%, La 17%", "motion": "turns SO₄ groups"}, {"frequency_cm-1": 202, "symmetry": "Bg", "relative_intensity": null, "raman_active": true, "kinetic_energy": "O 52%, Cl 31%"}, {"frequency_cm-1": 205, "symmetry": "Ag", "relative_intensity": null, "raman_active": true, "kinetic_energy": "Cl 76%, O 17%"}, {"frequency_cm-1": 207, "symmetry": "Bg", "relative_intensity": null, "raman_active": true, "kinetic_energy": "Cl 40%, O 31%, La 27%"}, {"frequency_cm-1": 212, "symmetry": "Ag", "relative_intensity": null, "raman_active": true, "kinetic_energy": "O 70%", "motion": "stretches La–O"}, {"frequency_cm-1": 213, "symmetry": "Bu (⊥ b)", "relative_intensity": 9, "raman_active": false, "kinetic_energy": "O 56%, Cl 24%"}, {"frequency_cm-1": 220, "symmetry": "Au (∥ b)", "relative_intensity": 0, "raman_active": false, "kinetic_energy": "Cl 60%, O 29%"}, {"frequency_cm-1": 220, "symmetry": "Bg", "relative_intensity": null, "raman_active": true, "kinetic_energy": "Cl 66%, O 17%"}, {"frequency_cm-1": 227, "symmetry": "Au (∥ b)", "relative_intensity": 3, "raman_active": false, "kinetic_energy": "O 91%", "motion": "turns SO₄ groups"}, {"frequency_cm-1": 231, "symmetry": "Bg", "relative_intensity": null, "raman_active": true, "kinetic_energy": "O 58%, S 22%", "motion": "shifts SO₄ groups"}, {"frequency_cm-1": 232, "symmetry": "Ag", "relative_intensity": null, "raman_active": true, "kinetic_energy": "O 62%, S 23%", "motion": "shifts SO₄ groups"}, {"frequency_cm-1": 247, "symmetry": "Bu (⊥ b)", "relative_intensity": 0, "raman_active": false, "kinetic_energy": "O 78%", "motion": "turns SO₄ groups"}, {"frequency_cm-1": 415, "symmetry": "Ag", "relative_intensity": null, "raman_active": true, "kinetic_energy": "O 100%", "motion": "bends SO₄ groups"}, {"frequency_cm-1": 418, "symmetry": "Bg", "relative_intensity": null, "raman_active": true, "kinetic_energy": "O 99%", "motion": "bends SO₄ groups"}, {"frequency_cm-1": 434, "symmetry": "Bu (⊥ b)", "relative_intensity": 1, "raman_active": false, "kinetic_energy": "O 100%", "motion": "bends SO₄ groups"}, {"frequency_cm-1": 444, "symmetry": "Au (∥ b)", "relative_intensity": 0, "raman_active": false, "kinetic_energy": "O 100%", "motion": "bends SO₄ groups"}, {"frequency_cm-1": 446, "symmetry": "Ag", "relative_intensity": null, "raman_active": true, "kinetic_energy": "O 99%", "motion": "bends SO₄ groups"}, {"frequency_cm-1": 452, "symmetry": "Bg", "relative_intensity": null, "raman_active": true, "kinetic_energy": "O 99%", "motion": "bends SO₄ groups"}, {"frequency_cm-1": 474, "symmetry": "Au (∥ b)", "relative_intensity": 2, "raman_active": false, "kinetic_energy": "O 99%", "motion": "bends SO₄ groups"}, {"frequency_cm-1": 486, "symmetry": "Bu (⊥ b)", "relative_intensity": 0, "raman_active": false, "kinetic_energy": "O 98%", "motion": "bends SO₄ groups"}, {"frequency_cm-1": 580, "symmetry": "Bu (⊥ b)", "relative_intensity": 5, "raman_active": false, "kinetic_energy": "O 75%, S 24%", "motion": "bends SO₄ groups"}, {"frequency_cm-1": 582, "symmetry": "Au (∥ b)", "relative_intensity": 0, "raman_active": false, "kinetic_energy": "O 74%, S 25%", "motion": "bends SO₄ groups"}, {"frequency_cm-1": 587, "symmetry": "Ag", "relative_intensity": null, "raman_active": true, "kinetic_energy": "O 75%, S 24%", "motion": "bends SO₄ groups"}, {"frequency_cm-1": 593, "symmetry": "Bg", "relative_intensity": null, "raman_active": true, "kinetic_energy": "O 75%, S 24%", "motion": "bends SO₄ groups"}, {"frequency_cm-1": 594, "symmetry": "Au (∥ b)", "relative_intensity": 0, "raman_active": false, "kinetic_energy": "O 75%, S 25%", "motion": "bends SO₄ groups"}, {"frequency_cm-1": 595, "symmetry": "Bu (⊥ b)", "relative_intensity": 5, "raman_active": false, "kinetic_energy": "O 72%, S 27%", "motion": "bends SO₄ groups"}, {"frequency_cm-1": 613, "symmetry": "Bg", "relative_intensity": null, "raman_active": true, "kinetic_energy": "O 76%, S 24%", "motion": "bends SO₄ groups"}, {"frequency_cm-1": 616, "symmetry": "Ag", "relative_intensity": null, "raman_active": true, "kinetic_energy": "O 77%, S 23%", "motion": "bends SO₄ groups"}, {"frequency_cm-1": 637, "symmetry": "Au (∥ b)", "relative_intensity": 8, "raman_active": false, "kinetic_energy": "O 77%, S 23%", "motion": "bends SO₄ groups"}, {"frequency_cm-1": 641, "symmetry": "Bu (⊥ b)", "relative_intensity": 4, "raman_active": false, "kinetic_energy": "O 79%, S 21%", "motion": "bends SO₄ groups"}, {"frequency_cm-1": 643, "symmetry": "Ag", "relative_intensity": null, "raman_active": true, "kinetic_energy": "O 77%, S 22%", "motion": "bends SO₄ groups"}, {"frequency_cm-1": 651, "symmetry": "Bg", "relative_intensity": null, "raman_active": true, "kinetic_energy": "O 78%, S 22%", "motion": "bends SO₄ groups"}, {"frequency_cm-1": 979, "symmetry": "Bg", "relative_intensity": null, "raman_active": true, "kinetic_energy": "O 80%, S 20%", "motion": "stretches S–O"}, {"frequency_cm-1": 979, "symmetry": "Ag", "relative_intensity": null, "raman_active": true, "kinetic_energy": "O 74%, S 26%", "motion": "stretches S–O"}, {"frequency_cm-1": 981, "symmetry": "Bu (⊥ b)", "relative_intensity": 39, "raman_active": false, "kinetic_energy": "O 78%, S 21%", "motion": "stretches S–O"}, {"frequency_cm-1": 990, "symmetry": "Au (∥ b)", "relative_intensity": 0, "raman_active": false, "kinetic_energy": "O 90%", "motion": "stretches S–O"}, {"frequency_cm-1": 1043, "symmetry": "Bu (⊥ b)", "relative_intensity": 66, "raman_active": false, "kinetic_energy": "O 74%, S 26%", "motion": "stretches S–O"}, {"frequency_cm-1": 1044, "symmetry": "Ag", "relative_intensity": null, "raman_active": true, "kinetic_energy": "O 80%, S 20%", "motion": "stretches S–O"}, {"frequency_cm-1": 1056, "symmetry": "Bg", "relative_intensity": null, "raman_active": true, "kinetic_energy": "O 75%, S 25%", "motion": "stretches S–O"}, {"frequency_cm-1": 1084, "symmetry": "Au (∥ b)", "relative_intensity": 0, "raman_active": false, "kinetic_energy": "O 62%, S 37%", "motion": "stretches S–O antisymmetrically"}, {"frequency_cm-1": 1113, "symmetry": "Ag", "relative_intensity": null, "raman_active": true, "kinetic_energy": "O 57%, S 43%", "motion": "stretches S–O antisymmetrically"}, {"frequency_cm-1": 1117, "symmetry": "Bg", "relative_intensity": null, "raman_active": true, "kinetic_energy": "O 57%, S 43%", "motion": "stretches S–O antisymmetrically"}, {"frequency_cm-1": 1136, "symmetry": "Au (∥ b)", "relative_intensity": 85, "raman_active": false, "kinetic_energy": "O 56%, S 43%", "motion": "stretches S–O antisymmetrically"}, {"frequency_cm-1": 1141, "symmetry": "Bu (⊥ b)", "relative_intensity": 100, "raman_active": false, "kinetic_energy": "O 58%, S 42%", "motion": "stretches S–O antisymmetrically"}, {"frequency_cm-1": 1166, "symmetry": "Au (∥ b)", "relative_intensity": 23, "raman_active": false, "kinetic_energy": "O 59%, S 41%", "motion": "stretches S–O antisymmetrically"}, {"frequency_cm-1": 1169, "symmetry": "Ag", "relative_intensity": null, "raman_active": true, "kinetic_energy": "O 56%, S 44%", "motion": "stretches S–O antisymmetrically"}, {"frequency_cm-1": 1187, "symmetry": "Bg", "relative_intensity": null, "raman_active": true, "kinetic_energy": "O 56%, S 44%", "motion": "stretches S–O antisymmetrically"}, {"frequency_cm-1": 1203, "symmetry": "Bu (⊥ b)", "relative_intensity": 53, "raman_active": false, "kinetic_energy": "O 56%, S 44%", "motion": "stretches S–O antisymmetrically"}]}, "ground_state": {"method": "r²SCAN", "program": "dft", "energy_above_hull_meV_per_atom": 0, "magnetic_order": "none"}, "notes_on_the_results": {"notes": ["The second strongest line, at 1136 cm⁻¹, is 85% as strong as the strongest, so a small error could make them change places.", "The Born charges, as means over directions and each element's atoms, are 4.30 for La, 4.06 for S, −1.22 for Cl and −1.78 for O. A line's dipole needn't follow from the mean Born charges, since their principal values run from −1.54 to −0.74 for Cl and from −3.67 to −0.92 for O."]}, "run_times": {"this_property": ["r²SCAN DFPT Γ-point phonons, permittivity and Born charges with their ground state (28 atoms, 24 k-points, further k-points of its own for the field's response): 2.1 min on 16 vCPUs (Intel Xeon)."]}}